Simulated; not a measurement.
{"formula": "ZnS", "space_group": "P3m1", "property": "electric field gradients and quadrupole couplings", "method": {"name": "r²SCAN", "program": "dft", "known_error": "In our tests on 74 crystals, 83 quadrupole couplings of various elements lay typically 10% from the measured ones, and within 25% four times in five, though small ones can be far off."}, "notes": ["The gradients are for atoms at rest. Vzz is the tensor's principal value of largest size. A coupling is the size of eQVzz/h, for the isotope's tabulated quadrupole moment Q (Stone, IAEA, INDC(NDS)-0833, 2021). A site's number counts its element's sites in the structure's order.", "The remaining notes are on the crystal's structure and ground state.", "The gap in r²SCAN is typically 20 to 30% too narrow, by our tests."], "values": {"sites": {"Zn1": {"Vzz_1e21_V_per_m2": 0.029, "asymmetry": 0.0, "Vzz_axis": "along c (towards a neighbouring S)", "isotope": "67Zn", "quadrupole_coupling_size_MHz": 0.085, "highest_NQR_line_MHz": 0.025}, "Zn2": {"Vzz_1e21_V_per_m2": 0.043, "asymmetry": 0.0, "Vzz_axis": "along c (towards a neighbouring S)", "isotope": "67Zn", "quadrupole_coupling_size_MHz": 0.128, "highest_NQR_line_MHz": 0.038}, "Zn3": {"Vzz_1e21_V_per_m2": 0.027, "asymmetry": 0.0, "Vzz_axis": "along c (towards a neighbouring S)", "isotope": "67Zn", "quadrupole_coupling_size_MHz": 0.081, "highest_NQR_line_MHz": 0.024}, "Zn4": {"Vzz_1e21_V_per_m2": 0.042, "asymmetry": 0.0, "Vzz_axis": "along c (towards a neighbouring S)", "isotope": "67Zn", "quadrupole_coupling_size_MHz": 0.123, "highest_NQR_line_MHz": 0.037}, "Zn5": {"Vzz_1e21_V_per_m2": 0.03, "asymmetry": 0.0, "Vzz_axis": "along c (towards a neighbouring S)", "isotope": "67Zn", "quadrupole_coupling_size_MHz": 0.088, "highest_NQR_line_MHz": 0.026}, "Zn6": {"Vzz_1e21_V_per_m2": 0.042, "asymmetry": 0.0, "Vzz_axis": "along c (towards a neighbouring S)", "isotope": "67Zn", "quadrupole_coupling_size_MHz": 0.125, "highest_NQR_line_MHz": 0.037}, "Zn7": {"Vzz_1e21_V_per_m2": -0.074, "asymmetry": 0.0, "Vzz_axis": "along c (towards a neighbouring S)", "isotope": "67Zn", "quadrupole_coupling_size_MHz": 0.217, "highest_NQR_line_MHz": 0.065}, "Zn8": {"Vzz_1e21_V_per_m2": 0.011, "asymmetry": 0.0, "Vzz_axis": "along c (towards a neighbouring S)", "isotope": "67Zn", "quadrupole_coupling_size_MHz": 0.033, "highest_NQR_line_MHz": 0.01}, "Zn9": {"Vzz_1e21_V_per_m2": 0.029, "asymmetry": 0.0, "Vzz_axis": "along c (towards a neighbouring S)", "isotope": "67Zn", "quadrupole_coupling_size_MHz": 0.086, "highest_NQR_line_MHz": 0.026}, "Zn10": {"Vzz_1e21_V_per_m2": 0.043, "asymmetry": 0.0, "Vzz_axis": "along c (towards a neighbouring S)", "isotope": "67Zn", "quadrupole_coupling_size_MHz": 0.126, "highest_NQR_line_MHz": 0.038}, "Zn11": {"Vzz_1e21_V_per_m2": 0.013, "asymmetry": 0.0, "Vzz_axis": "along c (towards a neighbouring S)", "isotope": "67Zn", "quadrupole_coupling_size_MHz": 0.038, "highest_NQR_line_MHz": 0.012}, "Zn12": {"Vzz_1e21_V_per_m2": 0.013, "asymmetry": 0.0, "Vzz_axis": "along c (towards a neighbouring S)", "isotope": "67Zn", "quadrupole_coupling_size_MHz": 0.038, "highest_NQR_line_MHz": 0.011}, "Zn13": {"Vzz_1e21_V_per_m2": -0.074, "asymmetry": 0.0, "Vzz_axis": "along c (towards a neighbouring S)", "isotope": "67Zn", "quadrupole_coupling_size_MHz": 0.218, "highest_NQR_line_MHz": 0.066}, "Zn14": {"Vzz_1e21_V_per_m2": -0.073, "asymmetry": 0.0, "Vzz_axis": "along c (towards a neighbouring S)", "isotope": "67Zn", "quadrupole_coupling_size_MHz": 0.216, "highest_NQR_line_MHz": 0.065}, "Zn15": {"Vzz_1e21_V_per_m2": -0.074, "asymmetry": 0.0, "Vzz_axis": "along c (towards a neighbouring S)", "isotope": "67Zn", "quadrupole_coupling_size_MHz": 0.218, "highest_NQR_line_MHz": 0.065}, "Zn16": {"Vzz_1e21_V_per_m2": 0.011, "asymmetry": 0.0, "Vzz_axis": "along c (towards a neighbouring S)", "isotope": "67Zn", "quadrupole_coupling_size_MHz": 0.032, "highest_NQR_line_MHz": 0.01}, "S1": {"Vzz_1e21_V_per_m2": 0.079, "asymmetry": 0.0, "isotope": "33S", "quadrupole_coupling_size_MHz": 0.133, "highest_NQR_line_MHz": 0.066}, "S2": {"Vzz_1e21_V_per_m2": 0.015, "asymmetry": 0.0, "isotope": "33S", "quadrupole_coupling_size_MHz": 0.025, "highest_NQR_line_MHz": 0.013}, "S3": {"Vzz_1e21_V_per_m2": 0.078, "asymmetry": 0.0, "isotope": "33S", "quadrupole_coupling_size_MHz": 0.131, "highest_NQR_line_MHz": 0.066}, "S4": {"Vzz_1e21_V_per_m2": 0.014, "asymmetry": 0.0, "isotope": "33S", "quadrupole_coupling_size_MHz": 0.024, "highest_NQR_line_MHz": 0.012}, "S5": {"Vzz_1e21_V_per_m2": 0.081, "asymmetry": 0.0, "isotope": "33S", "quadrupole_coupling_size_MHz": 0.135, "highest_NQR_line_MHz": 0.068}, "S6": {"Vzz_1e21_V_per_m2": 0.014, "asymmetry": 0.0, "isotope": "33S", "quadrupole_coupling_size_MHz": 0.023, "highest_NQR_line_MHz": 0.012}, "S7": {"Vzz_1e21_V_per_m2": 0.2, "asymmetry": 0.0, "isotope": "33S", "quadrupole_coupling_size_MHz": 0.338, "highest_NQR_line_MHz": 0.169}, "S8": {"Vzz_1e21_V_per_m2": 0.006, "asymmetry": 0.0, "isotope": "33S", "quadrupole_coupling_size_MHz": 0.01, "highest_NQR_line_MHz": 0.005}, "S9": {"Vzz_1e21_V_per_m2": 0.079, "asymmetry": 0.0, "isotope": "33S", "quadrupole_coupling_size_MHz": 0.132, "highest_NQR_line_MHz": 0.066}, "S10": {"Vzz_1e21_V_per_m2": 0.015, "asymmetry": 0.0, "isotope": "33S", "quadrupole_coupling_size_MHz": 0.026, "highest_NQR_line_MHz": 0.013}, "S11": {"Vzz_1e21_V_per_m2": 0.0}, "S12": {"Vzz_1e21_V_per_m2": 0.006, "asymmetry": 0.0, "isotope": "33S", "quadrupole_coupling_size_MHz": 0.01, "highest_NQR_line_MHz": 0.005}, "S13": {"Vzz_1e21_V_per_m2": 0.2, "asymmetry": 0.0, "isotope": "33S", "quadrupole_coupling_size_MHz": 0.338, "highest_NQR_line_MHz": 0.169}, "S14": {"Vzz_1e21_V_per_m2": 0.2, "asymmetry": 0.0, "isotope": "33S", "quadrupole_coupling_size_MHz": 0.338, "highest_NQR_line_MHz": 0.169}, "S15": {"Vzz_1e21_V_per_m2": 0.2, "asymmetry": 0.0, "isotope": "33S", "quadrupole_coupling_size_MHz": 0.338, "highest_NQR_line_MHz": 0.169}, "S16": {"Vzz_1e21_V_per_m2": 0.005, "asymmetry": 0.0, "isotope": "33S", "quadrupole_coupling_size_MHz": 0.0086, "highest_NQR_line_MHz": 0.0043}}}, "structure": {"cell": {"a": 3.81, "c": 49.821}, "sites": [["Zn", "1a", 0, 0, 0], ["Zn", "1a", 0, 0, 0.1251], ["Zn", "1a", 0, 0, 0.3125], ["Zn", "1a", 0, 0, 0.4376], ["Zn", "1a", 0, 0, 0.6875], ["Zn", "1a", 0, 0, 0.8127], ["Zn", "1b", "1/3", "2/3", 0.0625], ["Zn", "1b", "1/3", "2/3", 0.25], ["Zn", "1b", "1/3", "2/3", 0.5], ["Zn", "1b", "1/3", "2/3", 0.6251], ["Zn", "1b", "1/3", "2/3", 0.8751], ["Zn", "1c", "2/3", "1/3", 0.1876], ["Zn", "1c", "2/3", "1/3", 0.375], ["Zn", "1c", "2/3", "1/3", 0.5625], ["Zn", "1c", "2/3", "1/3", 0.7501], ["Zn", "1c", "2/3", "1/3", 0.9375], ["S", "1a", 0, 0, 0.0468], ["S", "1a", 0, 0, 0.1719], ["S", "1a", 0, 0, 0.3593], ["S", "1a", 0, 0, 0.4844], ["S", "1a", 0, 0, 0.7344], ["S", "1a", 0, 0, 0.8595], ["S", "1b", "1/3", "2/3", 0.1095], ["S", "1b", "1/3", "2/3", 0.2968], ["S", "1b", "1/3", "2/3", 0.5468], ["S", "1b", "1/3", "2/3", 0.6719], ["S", "1b", "1/3", "2/3", 0.9219], ["S", "1c", "2/3", "1/3", 0.2344], ["S", "1c", "2/3", "1/3", 0.4219], ["S", "1c", "2/3", "1/3", 0.6095], ["S", "1c", "2/3", "1/3", 0.797], ["S", "1c", "2/3", "1/3", 0.9844]], "relaxed_in": "r²SCAN", "starting_structure": "a calculated one from the Materials Project"}, "ground_state": {"method": "r²SCAN", "program": "dft", "energy_above_hull_meV_per_atom": 0, "magnetic_order": "none"}, "notes_on_the_results": {"notes": ["At S11, Vzz is under 0.005 in size, and is counted as zero."]}, "run_times": {"this_property": ["r²SCAN single point with electric field gradients (32 atoms, 100 k-points): 13 s on 16 vCPUs (AMD EPYC)."]}}